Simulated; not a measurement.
{"subject": "Diffusion of Zr in place of Co, with one Co vacancy, along the Σ11 (113)[1-10] symmetric tilt boundary of CoSi2 (fluorite)", "series": ["Vacancies, alone or with a guest, diffusing along the Σ11 (113)[1-10] symmetric tilt boundary of CoSi2 (fluorite), in which the moving element changes", "Diffusion of Zr in place of Co, with one Co vacancy, along grain boundaries of CoSi2 (fluorite), in which the boundary changes"], "method": "Plane-wave PAW r²SCAN, at a cutoff of 510 eV, with no spin–orbit coupling, zero-point energy, tunnelling or entropy. The periodic cell has 180 sites and one defect, 8.4 Å from its images. Its size is fixed, as are the atoms at its second boundary, 12.1 Å away. The perfect crystal's cell has 96 sites, and meshes that are about as dense. The perfect crystal's lowest form was also relaxed in r²SCAN in a cell of 324 sites. That changes its lowest energy by -0.20 eV in r²SCAN, and the segregation energies count from there. PBEsol and RPBE take r²SCAN's change. The perfect crystal's barriers are still the smaller cell's. A learned potential proposed the defect's forms and the hops between them, some of several atoms at once, within about 4.5 Å of the boundary. An optimiser of ours then relaxed on r²SCAN's forces the forms that might be lowest, and the forms and saddles of the lowest routes, aiming at 0.03 eV/Å, on 4 k-points and with a Gaussian smearing of 0.25 eV. Those runs had no spin. It passed by those of the host's hops that the potential, corrected by the case's DFT results, put about 0.3 eV or more under their route's top. For some lesser hop it found only a path that stays under the route's top, and no saddle. Hops in which atoms pass from site to site in a ring round the cell, or that take an antisite about half its width from the rest of the defect, were left out. Each relaxed hop was traced from end to end, in steps that move no atom by more than about 1 Å, so a short one may have no points but its ends and its top. No frequencies were calculated. Each energy is a single point on 25 k-points, with a search for lower electronic states, extrapolated from a smearing of 0.15 eV. There the program solves a few k-points and interpolates to the rest, and the search's trials take a coarser mesh. The other methods are such single points on r²SCAN's deciding structures, on 25 k-points, scaled to their own volume of CoSi2: PBEsol (390 eV, lengths × 0.9993) and RPBE (390 eV, lengths × 1.0144). Lengths, charges and moments are r²SCAN's. A route is a chain of hops that carries Zr on without end, at least partly along the named direction, and its migration barrier is its highest point over that defect's lowest form. A guest and its vacancy or extra atom travel together, within about half the cell's width, so routes on which they part are left out. Of the host's atoms only Co was sent from site to site, so forms and routes with antisites weren't sought, though any that turned up count. They could raise or lower the barrier. Each migration barrier counts from the lowest state in its own cell, so where the boundary binds the mover it can have a higher one than the crystal and still carry more.", "known_errors": "In random cases without a gap, a second search, twice as hard and on another potential, changed the easiest direction's value by 0.03 eV on average (2% of the mean value), and by over 0.1 eV in 4 of 32, and the other direction's by 0.02 eV on average (1% of the mean value), and by over 0.1 eV in 3 of 32. In tests, mostly of metals' grain boundaries, a new search in a cell of about twice the area changed the easiest direction's value by 0.15 eV on average (8% of the mean value), and by over 0.1 eV in 7 of 12, and the other direction's by 0.13 eV on average (6% of the mean value), and by over 0.1 eV in 3 of 11. One ordered boundary or interface at 0 K isn't a real one, which is more disordered and has many routes. ", "lab_check": "Too few measurements could be compared to pass or fail our migration barriers in conducting compounds. The mean error of r²SCAN was 1.56 eV for 3 loosely measured activation energies of guests in films of TiN (205% of their size, with all of ours too high). Such measurements disagree widely, and a film may have open gaps between its grains.", "clean_boundary": {"method": "r²SCAN", "crystal": "fluorite", "sigma": 11, "disorientation_deg": 50.48, "energy_J_m2": 1.024, "excess_volume_A": 0.06, "roomiest_hole_radius_A": 2.29, "roomiest_hole_radius_in_the_bulk_A": 2.3, "repeat_in_coincidence_cells": 2, "found_by": "A search of 2,272 trials on interatomic potentials, ranked by the learned PET-MAD, varied the grains' slide, the boundary's number of atoms and its repeat, at the crystal's composition. r²SCAN relaxed the lowest candidates, and this is the lowest of those that ended soundly, or the simplest that ties with it."}, "doubts": ["At the boundary a lone Co vacancy's lowest route passes through antisites in r²SCAN. Those weren't sought systematically beside the guest, so the guest's barrier may be too high, and its values don't compare with that vacancy's."], "in_the_perfect_crystal": [{"defect": "Zr in place of Co, with one Co vacancy", "searched": {"PET-MAD": {"starts": 108, "forms": 42, "paths": 285}, "r²SCAN": {"forms": 9, "paths": 6, "further_tops_looked_at": 2}}, "forms": [{"form": "A", "Zr": {"neighbours_A": {"Si": [2.52, 2.52, 2.54, 2.55, 2.57, 2.57, 2.61, 2.74], "Co": [2.59, 2.59, 2.69, 2.7, 2.74]}, "next_atom_beyond_those_A": 4.16, "Voronoi_volume_A3": 12.6, "from_the_nearest_Co_site_A": 2.52, "Bader_charge_e": 1.33}, "emptiest_Co_site_before_it_was_emptied": {"neighbours_A": {"Si": [2.3, 2.3, 2.3, 2.3, 2.3, 2.3, 2.3, 2.3]}, "next_atom_beyond_those_A": 3.76, "Voronoi_volume_A3": 10.6}, "nearest_atom_to_that_site_now_A": 1.73, "Zr_to_that_A": 4.46, "over_the_lowest_form_eV": {"r²SCAN": 0.0}}, {"form": "B", "Zr": {"neighbours_A": {"Si": [2.44, 2.44, 2.5, 2.53]}, "next_atom_beyond_those_A": 2.82, "Voronoi_volume_A3": 15.7, "from_the_nearest_Co_site_A": 1.02, "Bader_charge_e": 1.23}, "emptiest_Co_site_before_it_was_emptied": {"neighbours_A": {"Si": [2.3, 2.3, 2.3, 2.3, 2.3, 2.3, 2.3, 2.3]}, "next_atom_beyond_those_A": 3.76, "Voronoi_volume_A3": 10.6}, "nearest_atom_to_that_site_now_A": 1.56, "Zr_to_that_A": 3.75, "over_the_lowest_form_eV": {"r²SCAN": 0.0}}, {"form": "C", "Zr": {"neighbours_A": {"Si": [2.45, 2.52, 2.56, 2.57, 2.61, 2.65, 2.73, 2.75], "Co": [2.59, 2.8, 2.82, 2.88, 3.16]}, "next_atom_beyond_those_A": 4.0, "Voronoi_volume_A3": 14.3, "from_the_nearest_Co_site_A": 2.36, "Bader_charge_e": 1.33}, "emptiest_Co_site_before_it_was_emptied": {"neighbours_A": {"Si": [2.3, 2.3, 2.3, 2.3, 2.3, 2.3, 2.3, 2.3]}, "next_atom_beyond_those_A": 3.76, "Voronoi_volume_A3": 10.6}, "nearest_atom_to_that_site_now_A": 1.54, "Zr_to_that_A": 4.25, "host_atoms_well_off_their_sites": 1, "over_the_lowest_form_eV": {"r²SCAN": 1.67}}, {"form": "D", "Zr": {"neighbours_A": {"Si": [2.47, 2.5, 2.52, 2.62, 2.78, 2.89, 2.9, 2.92], "Co": [2.72, 2.93]}, "next_atom_beyond_those_A": 3.15, "Voronoi_volume_A3": 15.9, "from_the_nearest_Co_site_A": 0.91, "Bader_charge_e": 1.29}, "emptiest_Co_site_before_it_was_emptied": {"neighbours_A": {"Si": [2.3, 2.3, 2.3, 2.3, 2.3, 2.3, 2.3, 2.3]}, "next_atom_beyond_those_A": 3.76, "Voronoi_volume_A3": 10.6}, "nearest_atom_to_that_site_now_A": 1.33, "Zr_to_that_A": 3.69, "host_atoms_well_off_their_sites": 1, "over_the_lowest_form_eV": {"r²SCAN": 1.69}}], "main_hops": [{"hop": 1, "between_forms": ["D", "D"], "atoms_that_move_A": [["Si", 1.65], ["Zr", 1.14], ["Si", 0.82], ["Si", 0.82]], "Zr_at_the_top": {"neighbours_A": {"Si": [2.47, 2.57, 2.57, 2.57, 2.74, 2.74, 2.78, 2.87], "Co": [2.83, 3.11]}, "next_atom_beyond_those_A": 3.31, "Voronoi_volume_A3": 16.2, "Bader_charge_e": 1.22}, "top_over_its_two_ends_eV": {"r²SCAN": [0.19, 0.19]}, "top_over_the_lowest_form_eV": {"r²SCAN": 1.88}}, {"hop": 2, "between_forms": ["A", "C"], "atoms_that_move_A": [["Co", 2.38]], "Co_at_the_top": {"neighbours_A": {"Si": [2.12, 2.19, 2.21, 2.24]}, "next_atom_beyond_those_A": 2.71, "Voronoi_volume_A3": 13.9, "Bader_charge_e": -0.57, "moment_muB": 0.91}, "top_over_its_two_ends_eV": {"r²SCAN": [2.61, 0.94]}, "top_over_the_lowest_form_eV": {"r²SCAN": 2.61}}], "lowest_route_in_any_direction": {"hops_in_a_repeat": 15, "repeat_A": 3.76, "highest_hop": 2, "migration_barrier_eV": {"r²SCAN": 2.61, "PBEsol": 2.52, "RPBE": 2.31}}}], "at_the_boundary": [{"defect": "Zr in place of Co, with one Co vacancy", "searched": {"PET-MAD": {"starts": 646, "forms": 431, "paths": 298}, "r²SCAN": {"forms": 23, "paths": 9, "further_tops_looked_at": 12}}, "forms": [{"form": "A", "Zr": {"height_A": 0.0, "neighbours_A": {"Si": [2.6, 2.64, 2.64, 2.65, 2.84, 2.89, 3.01, 3.08, 3.13, 3.19], "Co": [2.72, 2.81, 3.01, 3.04, 3.14, 3.17]}, "next_atom_beyond_those_A": 3.4, "Voronoi_volume_A3": 15.7, "from_the_nearest_Co_site_A": 2.65}, "emptiest_Co_site_before_it_was_emptied": {"height_A": 1.31, "neighbours_A": {"Si": [2.29, 2.31, 2.32, 2.34, 2.35, 2.39, 2.47], "Co": [2.54, 2.62, 2.64, 2.73, 2.73]}, "next_atom_beyond_those_A": 3.49, "Voronoi_volume_A3": 10.9}, "nearest_atom_to_that_site_now_A": 1.95, "Zr_to_that_A": 4.08, "over_the_lowest_form_eV": {"r²SCAN": 0.0}}, {"form": "B", "Zr": {"height_A": 0.01, "neighbours_A": {"Si": [2.6, 2.64, 2.64, 2.65, 2.85, 2.89, 3.02, 3.07, 3.14, 3.19], "Co": [2.72, 2.81, 3.02, 3.04, 3.15, 3.17]}, "next_atom_beyond_those_A": 3.41, "Voronoi_volume_A3": 15.7, "from_the_nearest_Co_site_A": 1.34}, "emptiest_Co_site_before_it_was_emptied": {"height_A": 1.31, "neighbours_A": {"Si": [2.29, 2.31, 2.32, 2.34, 2.35, 2.39, 2.47], "Co": [2.54, 2.62, 2.64, 2.73, 2.73]}, "next_atom_beyond_those_A": 3.49, "Voronoi_volume_A3": 10.9}, "nearest_atom_to_that_site_now_A": 2.1, "Zr_to_that_A": 6.43, "over_the_lowest_form_eV": {"r²SCAN": 0.01}}, {"form": "C", "Zr": {"height_A": 0.01, "neighbours_A": {"Si": [2.6, 2.64, 2.64, 2.64, 2.82, 2.87, 2.99, 3.05, 3.14, 3.22], "Co": [2.74, 2.82, 3.03, 3.05, 3.15, 3.19]}, "next_atom_beyond_those_A": 3.41, "Voronoi_volume_A3": 15.7, "from_the_nearest_Co_site_A": 2.55}, "emptiest_Co_site_before_it_was_emptied": {"height_A": 1.31, "neighbours_A": {"Si": [2.29, 2.31, 2.32, 2.34, 2.35, 2.39, 2.47], "Co": [2.54, 2.62, 2.64, 2.73, 2.73]}, "next_atom_beyond_those_A": 3.49, "Voronoi_volume_A3": 10.9}, "nearest_atom_to_that_site_now_A": 1.95, "Zr_to_that_A": 4.11, "over_the_lowest_form_eV": {"r²SCAN": 0.07}}, {"form": "D", "Zr": {"height_A": 0.0, "neighbours_A": {"Si": [2.61, 2.63, 2.64, 2.66, 2.81, 2.9, 3.02, 3.07, 3.16, 3.22], "Co": [2.74, 2.9, 3.03, 3.05, 3.16, 3.18]}, "next_atom_beyond_those_A": 3.44, "Voronoi_volume_A3": 15.9, "from_the_nearest_Co_site_A": 1.34}, "emptiest_Co_site_before_it_was_emptied": {"height_A": 0.07, "neighbours_A": {"Si": [2.4, 2.42, 2.42, 2.43, 2.44, 2.46, 2.53, 2.55, 2.64], "Co": [2.73]}, "next_atom_beyond_those_A": 3.63, "Voronoi_volume_A3": 12.2}, "nearest_atom_to_that_site_now_A": 2.26, "Zr_to_that_A": 5.67, "over_the_lowest_form_eV": {"r²SCAN": 2.03}}, {"form": "E", "Zr": {"height_A": 0.11, "neighbours_A": {"Si": [2.62, 2.63, 2.64, 2.67, 2.78, 2.96, 2.96, 3.11, 3.15, 3.19], "Co": [2.7, 2.88, 3.0, 3.1, 3.12, 3.25]}, "next_atom_beyond_those_A": 3.35, "Voronoi_volume_A3": 15.7, "from_the_nearest_Co_site_A": 1.44}, "emptiest_Co_site_before_it_was_emptied": {"height_A": 0.07, "neighbours_A": {"Si": [2.4, 2.42, 2.42, 2.43, 2.44, 2.46, 2.53, 2.55, 2.64], "Co": [2.73]}, "next_atom_beyond_those_A": 3.63, "Voronoi_volume_A3": 12.2}, "nearest_atom_to_that_site_now_A": 2.24, "Zr_to_that_A": 5.65, "host_atoms_well_off_their_sites": 1, "over_the_lowest_form_eV": {"r²SCAN": 3.55}}], "main_hops": [{"hop": 1, "between_forms": ["B", "A"], "atoms_that_move_A": [["Zr", 3.76], ["Si", 1.42], ["Si", 1.33]], "Zr_at_the_top": {"height_A": 0.1, "neighbours_A": {"Co": [2.36, 2.63, 2.69], "Si": [2.61, 2.62, 2.76, 3.01, 3.03, 3.09, 3.14, 3.19, 3.21]}, "next_atom_beyond_those_A": 3.61, "Voronoi_volume_A3": 18.2}, "top_over_its_two_ends_eV": {"r²SCAN": [4.7, 4.7]}, "top_over_the_lowest_form_eV": {"r²SCAN": 4.7}}, {"hop": 2, "between_forms": ["E", "D"], "atoms_that_move_A": [["Co", 2.34]], "Co_at_the_top": {"height_A": 2.52, "neighbours_A": {"Si": [2.08, 2.13, 2.14, 2.18]}, "next_atom_beyond_those_A": 2.72, "Voronoi_volume_A3": 13.0}, "top_over_its_two_ends_eV": {"r²SCAN": [1.6, 3.13]}, "top_over_the_lowest_form_eV": {"r²SCAN": 5.16}}], "lowest_route_along_[1-10]": {"hops_in_a_repeat": 21, "repeat_A": {"[1-10]": 5.64, "[33-2]": 6.23}, "highest_hop": 2, "migration_barrier_eV": {"r²SCAN": 5.16, "PBEsol": 4.9, "RPBE": 4.53}}, "lowest_route_along_[33-2]": {"hops_in_a_repeat": 21, "repeat_A": {"[1-10]": 5.64, "[33-2]": 6.23}, "highest_hop": 2, "migration_barrier_eV": {"r²SCAN": 5.16, "PBEsol": 4.9, "RPBE": 4.53}}}], "result": {"in the perfect crystal": {"migration_barrier_eV": {"r²SCAN": 2.61, "PBEsol": 2.52, "RPBE": 2.31}}, "along [1-10]": {"migration_barrier_eV": {"r²SCAN": 5.16, "PBEsol": 4.9, "RPBE": 4.53}}, "along [33-2]": {"migration_barrier_eV": {"r²SCAN": 5.16, "PBEsol": 4.9, "RPBE": 4.53}}, "easiest_direction_less_the_perfect_crystal_eV": {"r²SCAN": 2.55, "PBEsol": 2.38, "RPBE": 2.22}, "with_the_segregation_energy_counted": {"about": "That difference plus the segregation energy is the change in the activation energy of the flux that this defect carries, while it's dilute and in equilibrium with the perfect crystal. A strongly bound one soon fills its sites, and then gains less. Another defect may carry more."}, "log10_rates": {"about": "The common logarithm of (kT/h) exp(−E/kT), per second, with that migration barrier as E. The prefactor is assumed, and entropies and correlation are left out, so it may be off by a few powers of ten. It's for a defect that is already there.", "at_100_C": {"easiest direction": {"r²SCAN": -56.8, "PBEsol": -53.3, "RPBE": -48.3, "spread": 8.5}, "perfect crystal": {"r²SCAN": -22.4, "PBEsol": -21.1, "RPBE": -18.3, "spread": 4.1}}, "at_400_C": {"easiest direction": {"r²SCAN": -25.5, "PBEsol": -23.5, "RPBE": -20.8, "spread": 4.7}, "perfect crystal": {"r²SCAN": -6.4, "PBEsol": -5.7, "RPBE": -4.1, "spread": 2.3}}}}, "structures": {"of": "Zr in place of Co, with one Co vacancy, at the boundary, relaxed in r²SCAN", "cell_A": [[9.3966, 6.233, 0.0], [-5.638, 6.233, 0.0], [0.0, 0.0, 24.167]], "boundary_at_z_A": 12.08, "symbols": "Si Si Si Si Si Si Si Si Si Si Si Si Si Si Si Si Si Si Si Si Co Co Co Co Co Co Si Si Si Si Si Si Si Si Si Si Si Si Si Si Si Si Si Si Si Si Si Si Si Si Si Si Si Si Si Si Si Si Si Si Si Si Si Si Si Si Si Si Si Si Si Si Si Si Si Si Si Si Si Si Si Si Si Si Si Si Si Si Si Si Si Si Si Si Si Si Si Si Si Si Si Si Si Si Si Si Si Si Si Si Si Si Si Si Si Si Si Si Si Si Si Si Si Si Si Si Co Co Co Co Co Co Co Co Co Co Co Co Co Co Co Co Co Co Co Co Co Co Co Co Co Co Co Co Co Co Co Co Co Co Co Co Co Co Co Co Co Co Co Co Co Co Co Co Co Co Co Co Zr", "lowest_form_A": [[5.77, 3.02, 0.04], [1.75, 3.0, 0.04], [3.74, 4.72, 1.1], [7.53, 4.78, 1.14], [3.75, 0.21, 1.38], [7.53, 0.15, 1.49], [1.9, 6.19, 22.57], [3.75, 0.09, 22.69], [7.52, 4.69, 23.04], [3.75, 4.53, 23.04], [7.65, 9.26, 0.04], [3.63, 9.23, 0.04], [5.62, 10.95, 1.1], [9.41, 11.02, 1.14], [5.63, 6.44, 1.38], [9.41, 6.39, 1.49], [3.78, 12.42, 22.57], [5.63, 6.33, 22.69], [9.4, 10.92, 23.04], [5.63, 10.76, 23.04], [7.51, 2.23, 22.85], [1.81, 0.6, 24.09], [5.7, 0.65, 24.14], [9.39, 8.46, 22.85], [3.69, 6.83, 24.09], [7.58, 6.89, 24.14], [5.64, 1.79, 2.3], [1.88, 1.76, 2.3], [3.76, 3.48, 3.28], [7.51, 3.48, 3.3], [1.88, 5.17, 4.07], [5.64, 5.18, 4.08], [1.88, 0.62, 4.76], [5.63, 0.63, 4.74], [3.75, 2.3, 5.56], [7.52, 2.3, 5.57], [1.88, 4.02, 6.47], [5.63, 4.02, 6.47], [3.76, 5.69, 7.29], [7.51, 5.69, 7.3], [7.52, 1.14, 7.94], [3.76, 1.15, 7.97], [1.86, 2.85, 8.76], [5.62, 2.84, 8.75], [7.51, 4.51, 9.74], [3.75, 4.54, 9.78], [7.49, -0.05, 10.6], [5.62, 6.1, 10.61], [1.86, 1.46, 10.89], [5.64, 1.67, 10.92], [3.28, 3.37, 12.05], [7.49, 3.2, 12.05], [5.65, 1.65, 13.17], [1.86, 1.44, 13.2], [5.62, 6.08, 13.49], [1.86, 6.16, 13.5], [3.75, 4.51, 14.3], [7.51, 4.48, 14.34], [5.62, 2.79, 15.35], [1.87, 2.79, 15.34], [7.52, 1.08, 16.13], [3.76, 1.08, 16.1], [7.51, 5.62, 16.79], [3.76, 5.61, 16.82], [5.63, 3.95, 17.62], [1.89, 3.94, 17.61], [7.52, 2.2, 18.5], [3.75, 2.2, 18.51], [5.64, 0.53, 19.32], [1.87, 0.52, 19.31], [1.87, 5.06, 20.03], [5.64, 5.06, 20.03], [7.51, 3.4, 20.75], [3.76, 3.36, 20.82], [1.95, 1.63, 21.76], [5.56, 1.65, 21.78], [7.52, 8.03, 2.3], [3.76, 8.0, 2.3], [5.65, 9.71, 3.28], [9.39, 9.71, 3.3], [3.76, 11.41, 4.07], [7.52, 11.41, 4.08], [3.77, 6.86, 4.74], [7.51, 6.86, 4.75], [5.65, 8.52, 5.57], [9.4, 8.52, 5.58], [3.76, 10.25, 6.46], [7.52, 10.25, 6.47], [5.64, 11.92, 7.29], [9.4, 11.93, 7.29], [9.39, 7.39, 8.01], [5.64, 7.38, 8.0], [3.78, 9.07, 8.73], [7.53, 9.06, 8.76], [9.43, 10.79, 9.73], [5.63, 10.77, 9.71], [9.37, 6.09, 10.57], [7.54, 12.43, 10.55], [3.75, 7.82, 10.88], [7.52, 7.62, 10.9], [5.06, 9.52, 12.05], [10.24, 9.63, 12.05], [7.52, 7.59, 13.2], [3.75, 7.81, 13.21], [7.54, 12.42, 13.54], [3.74, 12.3, 13.52], [5.62, 10.73, 14.38], [9.44, 10.75, 14.36], [7.53, 9.0, 15.34], [3.78, 9.02, 15.37], [9.4, 7.33, 16.07], [5.64, 7.32, 16.08], [9.4, 11.86, 16.79], [5.64, 11.84, 16.82], [7.52, 10.17, 17.61], [3.76, 10.18, 17.63], [9.4, 8.43, 18.5], [5.65, 8.43, 18.51], [7.53, 6.76, 19.32], [3.75, 6.76, 19.32], [3.76, 11.3, 20.03], [7.53, 11.3, 20.03], [9.39, 9.63, 20.75], [5.65, 9.59, 20.82], [3.83, 7.86, 21.76], [7.44, 7.88, 21.78], [5.64, 4.11, 2.04], [1.87, 4.04, 2.06], [3.76, 1.19, 3.46], [7.52, 1.2, 3.49], [3.76, 4.6, 5.28], [7.51, 4.61, 5.28], [1.87, 1.71, 6.78], [5.63, 1.71, 6.76], [5.62, 5.12, 8.56], [1.89, 5.13, 8.56], [7.53, 2.24, 9.94], [3.73, 2.24, 10.01], [7.49, 5.54, 12.04], [3.75, 5.81, 12.04], [3.73, 2.22, 14.08], [7.53, 2.21, 14.15], [5.62, 5.07, 15.53], [1.9, 5.08, 15.53], [5.63, 1.64, 17.32], [1.88, 1.63, 17.3], [7.52, 4.52, 18.8], [3.76, 4.5, 18.84], [3.76, 1.07, 20.58], [7.52, 1.08, 20.58], [1.85, 3.91, 22.08], [5.66, 3.96, 22.09], [7.52, 10.34, 2.04], [3.75, 10.28, 2.06], [5.64, 7.42, 3.46], [9.4, 7.43, 3.49], [5.64, 10.83, 5.28], [9.4, 10.83, 5.29], [3.77, 7.94, 6.76], [7.52, 7.94, 6.78], [7.53, 11.35, 8.56], [3.76, 11.35, 8.54], [9.38, 8.54, 10.07], [5.68, 8.51, 10.04], [9.41, 12.03, 12.04], [5.51, 11.84, 12.04], [5.68, 8.48, 14.06], [9.38, 8.5, 14.03], [7.53, 11.29, 15.51], [3.76, 11.3, 15.55], [7.52, 7.86, 17.31], [3.77, 7.87, 17.33], [9.4, 10.74, 18.79], [5.64, 10.73, 18.84], [5.64, 7.3, 20.58], [9.4, 7.31, 20.58], [3.73, 10.15, 22.08], [7.54, 10.2, 22.09], [-1.78, 3.75, 12.09]], "top_of_the_easiest_route_A": [[5.77, 3.02, 0.04], [1.75, 3.0, 0.04], [3.74, 4.72, 1.1], [7.53, 4.78, 1.14], [3.75, 0.21, 1.38], [7.53, 0.15, 1.49], [1.9, 6.19, 22.57], [3.75, 0.09, 22.69], [7.52, 4.69, 23.04], [3.75, 4.53, 23.04], [7.65, 9.26, 0.04], [3.63, 9.23, 0.04], [5.62, 10.95, 1.1], [9.41, 11.02, 1.14], [5.63, 6.44, 1.38], [9.41, 6.39, 1.49], [3.78, 12.42, 22.57], [5.63, 6.33, 22.69], [9.4, 10.92, 23.04], [5.63, 10.76, 23.04], [7.51, 2.23, 22.85], [1.81, 0.6, 24.09], [5.7, 0.65, 24.14], [9.39, 8.46, 22.85], [3.69, 6.83, 24.09], [7.58, 6.89, 24.14], [5.65, 1.79, 2.28], [1.87, 1.76, 2.29], [3.77, 3.49, 3.29], [7.51, 3.48, 3.3], [1.9, 5.17, 4.07], [5.65, 5.17, 4.07], [1.89, 0.64, 4.74], [5.63, 0.6, 4.67], [3.76, 2.27, 5.51], [7.55, 2.26, 5.54], [1.86, 4.05, 6.45], [5.64, 3.97, 6.46], [3.78, 5.67, 7.31], [7.59, 5.71, 7.25], [7.56, 1.17, 7.92], [3.72, 1.15, 7.95], [1.87, 2.91, 8.72], [5.64, 2.53, 8.58], [7.65, 4.86, 9.78], [3.5, 4.67, 9.87], [7.47, 0.09, 10.55], [5.59, 6.26, 10.63], [1.91, 1.56, 10.92], [5.66, 1.77, 10.95], [4.33, 3.42, 12.07], [7.85, 3.27, 12.16], [5.62, 1.66, 13.24], [1.84, 1.44, 13.22], [5.62, 6.16, 13.63], [1.89, 6.26, 13.6], [3.76, 4.55, 14.45], [7.49, 4.51, 14.47], [5.61, 2.82, 15.4], [1.85, 2.8, 15.38], [7.51, 1.1, 16.16], [3.75, 1.13, 16.11], [7.52, 5.65, 16.85], [3.74, 5.64, 16.86], [5.62, 3.96, 17.68], [1.87, 3.96, 17.64], [7.51, 2.22, 18.53], [3.74, 2.21, 18.53], [5.64, 0.54, 19.34], [1.87, 0.54, 19.33], [1.86, 5.08, 20.05], [5.63, 5.08, 20.05], [7.51, 3.4, 20.77], [3.76, 3.36, 20.83], [1.95, 1.63, 21.77], [5.55, 1.65, 21.79], [7.52, 8.02, 2.29], [3.77, 8.0, 2.29], [5.65, 9.7, 3.27], [9.38, 9.7, 3.28], [3.75, 11.4, 4.07], [7.52, 11.42, 4.04], [3.77, 6.85, 4.72], [7.52, 6.85, 4.75], [5.67, 8.54, 5.54], [9.39, 8.52, 5.56], [3.8, 10.24, 6.42], [7.52, 10.25, 6.45], [5.66, 11.97, 7.22], [9.4, 11.92, 7.24], [9.44, 7.46, 7.99], [5.65, 7.42, 7.95], [3.78, 9.11, 8.67], [7.54, 9.12, 8.77], [9.38, 10.86, 9.72], [5.75, 10.78, 9.64], [9.49, 6.3, 10.46], [7.52, 12.47, 10.57], [3.75, 7.87, 10.96], [7.54, 7.66, 10.88], [5.98, 9.61, 12.08], [8.51, 9.7, 12.05], [7.53, 7.61, 13.18], [3.77, 7.83, 13.24], [7.49, 12.41, 13.5], [3.76, 12.39, 13.61], [5.63, 10.72, 14.36], [9.33, 10.8, 14.42], [7.51, 9.06, 15.35], [3.8, 9.05, 15.4], [9.39, 7.36, 16.08], [5.63, 7.35, 16.14], [9.37, 11.88, 16.82], [5.63, 11.87, 16.85], [7.5, 10.21, 17.62], [3.75, 10.19, 17.66], [9.39, 8.45, 18.52], [5.64, 8.45, 18.53], [7.52, 6.78, 19.32], [3.75, 6.77, 19.34], [3.75, 11.31, 20.05], [7.52, 11.31, 20.04], [9.39, 9.64, 20.76], [5.64, 9.6, 20.82], [3.83, 7.86, 21.77], [7.44, 7.89, 21.78], [5.64, 4.11, 2.04], [1.87, 4.04, 2.06], [3.76, 1.2, 3.43], [7.54, 1.19, 3.47], [3.79, 4.6, 5.32], [7.51, 4.58, 5.33], [1.89, 1.76, 6.75], [5.64, 1.66, 6.66], [1.86, 5.22, 8.53], [7.51, 2.42, 9.99], [3.77, 2.4, 10.0], [5.59, 4.36, 9.56], [3.86, 5.75, 12.12], [3.69, 2.32, 14.08], [7.52, 2.25, 14.18], [5.61, 5.09, 15.62], [1.84, 5.09, 15.54], [5.62, 1.66, 17.34], [1.87, 1.66, 17.33], [7.51, 4.53, 18.83], [3.74, 4.51, 18.86], [3.76, 1.07, 20.59], [7.51, 1.08, 20.6], [1.85, 3.91, 22.08], [5.66, 3.96, 22.1], [7.52, 10.33, 2.02], [3.74, 10.28, 2.06], [5.65, 7.42, 3.46], [9.39, 7.42, 3.5], [5.66, 10.84, 5.25], [9.39, 10.82, 5.25], [3.81, 7.91, 6.76], [7.52, 7.94, 6.8], [7.54, 11.41, 8.52], [3.81, 11.42, 8.46], [9.41, 8.63, 10.07], [5.64, 8.45, 9.97], [3.85, 10.23, 10.72], [9.35, 12.15, 12.02], [5.51, 11.94, 12.02], [5.68, 8.45, 14.11], [9.38, 8.59, 14.05], [7.48, 11.36, 15.54], [3.76, 11.32, 15.57], [7.52, 7.91, 17.33], [3.75, 7.89, 17.35], [9.39, 10.76, 18.81], [5.63, 10.74, 18.85], [5.64, 7.31, 20.59], [9.4, 7.32, 20.59], [3.73, 10.15, 22.08], [7.54, 10.2, 22.1], [1.74, 3.86, 12.23]]}, "run_times": ["search for forms and paths on the learned potential PET-MAD (179 atoms): 24,024 s on 16 vCPUs (AMD EPYC 9755).", "r²SCAN relaxations of forms, paths and saddles in the DFT code, 11 runs (179 atoms): 24 to 237 s each on one H100.", "force constants on the learned potential PET-MAD, from which DFT's optimiser starts, 7 runs (179 atoms): 82 to 648 s each on 8 vCPUs (AMD EPYC 9755).", "search for forms and paths on the learned potential PET-MAD, 14 runs (95 to 179 atoms): 3 to 5,296 s each on 8 vCPUs (AMD EPYC 9755).", "r²SCAN single point, with a search for lower electronic states, in the DFT code, 10 runs (179 to 324 atoms): 55 to 84 s each on one H100.", "PBEsol stresses of the perfect crystal, for its lattice, in the DFT code (3 atoms): 6 s on 16 vCPUs (AMD EPYC).", "PBEsol single point, with a search for lower electronic states, in the DFT code, 4 runs (179 to 180 atoms): 24 to 32 s each on one H100.", "RPBE stresses of the perfect crystal, for its lattice, in the DFT code (3 atoms): 6 s on 16 vCPUs (AMD EPYC).", "RPBE single point, with a search for lower electronic states, in the DFT code, 3 runs (179 atoms): 24 to 29 s each on one H100.", "RPBE single point, with a search for lower electronic states, in the DFT code (180 atoms): 26 s on one H200.", "r²SCAN relaxations of forms, paths and saddles in the DFT code, 14 runs (95 atoms): 110 to 1,852 s each on 8 vCPUs (AMD EPYC 9755).", "r²SCAN single point, with a search for lower electronic states, in the DFT code, 8 runs (95 to 96 atoms): 340 to 1,158 s each on 8 vCPUs (AMD EPYC, AMD EPYC 9755).", "PBEsol single point, with a search for lower electronic states, in the DFT code, 4 runs (95 to 96 atoms): 149 to 319 s each on 8 vCPUs (AMD EPYC, AMD EPYC 9755).", "RPBE single point, with a search for lower electronic states, in the DFT code, 4 runs (95 to 96 atoms): 137 to 407 s each on 8 vCPUs (AMD EPYC, AMD EPYC 9755).", "r²SCAN relaxation (95 atoms): 124 s on 8 vCPUs (AMD EPYC 9755).", "r²SCAN relaxation (323 atoms): 14 s on one H100."]}